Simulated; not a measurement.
{"molecule": "MoF2Cl3", "what": "How trichlorodifluoromolybdenum ionises, takes up an electron and breaks into ions, in the gas", "formula": "Cl3F2Mo", "about": "Each species is calculated as one molecule in vacuum, in its lowest form found. Molecules are chosen to fill series, and some have never been made.", "series": ["The ions of MF2Cl3, in the gas", "The ions of MoCl3X2, in the gas", "The ions of MoFₙCl3, in the gas", "The ions of MoF₅₋ₙClₙ, in the gas", "The ions of MoF2Clₙ, in the gas", "Ions by the loss of F from MF2Cl3, in the gas", "Ions by the loss of X from MoCl3X2, in the gas", "Ions by the loss of F from MoFₙCl3, in the gas", "Ions by the loss of F from MoF₅₋ₙClₙ, in the gas", "Ions by the loss of F from MoF2Clₙ, in the gas", "Ions by the loss of Cl from MF2Cl3, in the gas", "Ions by the loss of Cl from MoCl3X2, in the gas", "Ions by the loss of Cl from MoFₙCl3, in the gas", "Ions by the loss of Cl from MoF₅₋ₙClₙ, in the gas", "Ions by the loss of Cl from MoF2Clₙ, in the gas"], "method": {"program": "PySCF 2.15.1, with density fitting. Our own code converges most of its orbitals, by direct minimisation, moves the atoms, and does some of its sums in a faster order.", "structures": "Relaxed in ωB97X-D3(BJ) and def2-TZVP (def2-SVP on C and H past 12 atoms), with core potentials beyond Kr, and with diffuse s and p functions for an anion. Differences of its forces gave the harmonic vibrations. Hirshfeld's charges and spins rest on spherical, spin-restricted Hartree–Fock atoms in their ground configurations, with fractional fillings.", "search": "A neutral's shapes, conformers and spins were searched with the learned potential OrbMol-v2, and then with DFT. Each ion was relaxed in its likely spins, first in def2-SVP, from the neutral's structure, from forms that the potential proposed and, with up to 8 atoms, from stretched and bent ones. It's the lowest form that any start reached, even if its bonds changed. Other isomers weren't searched for, and may lie lower.", "energies": "Differences of single points on those structures, with all electrons and scalar relativity (X2C), in x2c-TZVPPall with diffuse s, p and d functions (on H, x2c-TZVPall with a diffuse s). Each electronic state is the lowest found in ωB97X-D3(BJ), and the other methods start from it. Open shells are unrestricted, and so is a singlet where that was found to lower it. The main method is ωB97M-V, whose VV10 term is added after convergence, and B2GP-PLYP is a double hybrid. Each species has the spin that is lowest in ωB97M-V, unless all three other functionals put another lower. PBE0, and r²SCAN more so, tend to spread a hole or an extra electron too widely, which makes such ions too stable. An anion counts only if it holds its electron, in ωB97M-V and at its own structure, since the energy of one that doesn't depends on the basis.", "CCSD(T)": "On BHandHLYP's determinant of the same state, in x2c-QZVPPall with diffuse s to f functions (on H, x2c-TZVPPall with diffuse s and p). The empty orbitals are cut to the natural ones with fillings over about 10⁻⁴, and MP2 adds the rest. The valence is correlated, with the outer core of groups 1 to 12 and the filled d shell of groups 13 and 14. It isn't extrapolated to a complete basis.", "shared_terms": "Every method's value includes the same spin–orbit shift, from two-component X2C with Boettger's screening, in a split-valence basis, with 30% exact and 70% non-collinear Slater exchange, whose spin part is scaled where a transition metal's spin would otherwise change. In tests that scaling itself lowered a state by up to 0.14 eV (2% of an ionisation energy), and which states had it isn't recorded. The shift can also miss much of a degenerate level's lowering, which matters most in small radicals of heavy metals. Adiabatic values and thresholds are for 0 K, with the same unscaled zero-point energies. Vertical ones have none. An affinity is positive where the anion lies below the neutral.", "neutrals_whose_search_was_refined_in_PBE0-D3(BJ)_in_dft": ["MoF2Cl3", "MoFCl3", "MoF2Cl2"]}, "checks_against_measurements": ["On 24 measured vertical ionisation energies of transition metals' compounds (d⁰ and d¹⁰ halides and oxides, metallocenes and two carbonyls), ωB97M-V is off by a mean of 0.22 eV (2.3%), which passes the limit of 5% that was set beforehand, as do its trends. It had no case like this one, so this counts as unchecked.", "On 23 measured adiabatic ionisation energies of transition metals' compounds (small oxides, carbonyls, Cp compounds and three monofluorides), ωB97M-V is off by a mean of 0.22 eV (2.9%), which passes the limit of 5% that was set beforehand, as do its trends. It had no case like this one, so this counts as unchecked.", "On 36 measured adiabatic electron affinities of transition metals' compounds (mostly oxides and carbonyls, with only two halides), ωB97M-V is off by a mean of 0.20 eV (9.8%), which passes the limit of 12% that was set beforehand, as do its trends. It had no case like this one, so this counts as unchecked.", "On 14 measured vertical detachment energies (two thirds of them of metal halides' closed-shell anions), ωB97M-V is off by a mean of 0.13 eV (2.7%), but that is too few to judge. It gave no value for 1 more. Its mean signed error is -2.0%, and its largest is 0.22 eV. Its differences between related molecules are 17% off, and 5 of the 5 that are clearly not zero have the right sign. The other methods' mean errors are PBE0-D3(BJ) 11.1% on 14, r²SCAN-D4 15.0% on 14, B2GP-PLYP-D3(BJ) 5.4% on 14, CCSD(T) 1.2% on 14.", "On 16 measured thresholds of dissociative ionisation (of halomethanes, three hydrides and three carbonyls), ωB97M-V is off by a mean of 0.25 eV (2.1%), which passes the limit of 3% that was set beforehand, as do its trends. It had no case like this one, so this counts as unchecked.", "Vertical affinities and the other thresholds have no check of their own."], "check_of_the_search": "120 of these molecules, of up to 25 atoms, were drawn at random and calculated again from other starts, with twice the search. Of 63 main-group ones, 59 kept their ionisation energies and adiabatic affinity within 0.05 eV (about 0.5% of an ionisation energy), and in 1 a value changed by over 0.2 eV or only one search found the ion. Of 57 with a transition metal, 54 kept their ionisation energies and adiabatic affinity within 0.05 eV (about 0.5% of an ionisation energy), and in none a value changed by over 0.2 eV or only one search found the ion.", "check_in_a_second_code": "Psi4 1.11 repeated ωB97M-V's single points for 56 small molecules drawn at random, from its own first guess and with no search for the electronic state. Of 99 adiabatic ionisation energies and affinities, 88 agree within 0.02 eV (about 0.2% of an ionisation energy, or 1% of an affinity), and 9 differ by over 0.1 eV. In 8 of those Psi4's total energies are the higher, as they would be if it stopped in a higher state. The median difference is 0.3 meV. ", "doubts": ["Some of these results are doubtful; see the notes after them."], "ionisation": {"vertical_ionisation_energy": {"eV": {"ωB97M-V": 10.07, "PBE0-D3(BJ)": 9.76, "r²SCAN-D4": 9.33, "B2GP-PLYP-D3(BJ)": 9.38, "CCSD(T)": 9.66}, "agreement": "They agree on its sign, and span 0.74 eV (7% of ωB97M-V's).", "of_which_eV": {"spin–orbit": 0.0}}, "adiabatic_ionisation_energy": {"eV": {"ωB97M-V": 9.57, "PBE0-D3(BJ)": 9.35, "r²SCAN-D4": 9.04, "B2GP-PLYP-D3(BJ)": 9.12, "CCSD(T)": 9.34}, "agreement": "They agree on its sign, and span 0.53 eV (6% of ωB97M-V's).", "of_which_eV": {"zero-point": 0.02, "spin–orbit": 0.0}}, "the_ion's_relaxation_from_the_neutral's_structure_in_ωB97M-V_eV": -0.52, "the_orbital_that_is_emptied_in_ωB97M-V": {"percent_on": {"Mo 4d": 55, "Cl 3p": 40}, "rms_radius_Å": 1.7, "without_that_electron_it_is_a": "singlet"}}, "attachment": {"vertical_electron_affinity": {"eV": {"ωB97M-V": 3.66, "PBE0-D3(BJ)": 3.45, "r²SCAN-D4": 3.12, "B2GP-PLYP-D3(BJ)": 3.38, "CCSD(T)": 3.54}, "agreement": "They agree on its sign, and span 0.54 eV (15% of ωB97M-V's).", "of_which_eV": {"spin–orbit": 0.0}}, "adiabatic_electron_affinity": {"eV": {"ωB97M-V": 4.13, "PBE0-D3(BJ)": 3.87, "r²SCAN-D4": 3.61, "B2GP-PLYP-D3(BJ)": 3.84, "CCSD(T)": 4.01}, "agreement": "They agree on its sign, and span 0.52 eV (13% of ωB97M-V's).", "of_which_eV": {"zero-point": 0.03, "spin–orbit": 0.0}}, "anion's_vertical_detachment_energy": {"eV": {"ωB97M-V": 4.47, "PBE0-D3(BJ)": 4.2, "r²SCAN-D4": 3.82, "B2GP-PLYP-D3(BJ)": 4.11, "CCSD(T)": 4.29}, "agreement": "They agree on its sign, and span 0.65 eV (15% of ωB97M-V's).", "of_which_eV": {"spin–orbit": -0.01}}, "the_ion's_relaxation_from_the_neutral's_structure_in_ωB97M-V_eV": -0.45, "the_extra_electron's_orbital_in_the_relaxed_anion_in_ωB97M-V": {"percent_on": {"Mo 4d": 65, "Cl 3p": 20, "F 2p": 10, "beyond the free atoms' filled and partly filled shells": 4}, "rms_radius_Å": 1.6, "without_that_electron_it_is_a": "doublet"}}, "breaking": {"a_threshold_is": "The least energy that an electron has to bring, for two parts at rest in their lowest forms. An ion can appear later than that, since no barrier or rate of breaking is calculated, and attachment happens only at the molecule's resonances, which aren't calculated either. A negative threshold means that the step gives out energy. To break a bond into neutrals or an ion pair, an electron usually has to excite the molecule first, which can take several eV more than the energy given. Only the breaks that are listed were calculated, and another, such as one within a ligand or the loss of H2 or HX, may need less.", "breaks": [{"parts": [{"species": "MoFCl3", "name": "trichlorofluoromolybdenum", "spins": {"MoFCl3": "triplet", "MoFCl3⁺": "doublet", "MoFCl3⁻": "quartet"}, "in_ωB97M-V_eV": {"adiabatic ionisation energy": 9.11, "adiabatic electron affinity": 2.77}}, {"species": "F", "name": "fluorine atom", "spins": {"F": "doublet", "F⁺": "triplet", "F⁻": "singlet"}, "in_ωB97M-V_eV": {"adiabatic ionisation energy": 17.43, "adiabatic electron affinity": 3.34}}], "thresholds": [{"bond dissociation energy at 0 K": "MoF2Cl3 → MoFCl3 + F", "eV": {"ωB97M-V": 3.41, "PBE0-D3(BJ)": 3.43, "r²SCAN-D4": 3.81, "B2GP-PLYP-D3(BJ)": 3.56, "CCSD(T)": 3.53}, "agreement": "They agree on its sign, and span 0.40 eV (12% of ωB97M-V's).", "of_which_eV": {"zero-point": -0.08, "spin–orbit": 0.0}}, {"dissociative ionisation": "e⁻ + MoF2Cl3 → MoFCl3⁺ + F + 2 e⁻", "eV": {"ωB97M-V": 12.52, "PBE0-D3(BJ)": 12.38, "r²SCAN-D4": 12.55, "B2GP-PLYP-D3(BJ)": 12.35, "CCSD(T)": 12.48}, "agreement": "They agree on its sign, and span 0.20 eV (2% of ωB97M-V's).", "of_which_eV": {"zero-point": -0.06, "spin–orbit": 0.0}, "dissociation_energy_of_MoF2Cl3⁺_into_these_in_ωB97M-V_eV": 2.96}, {"dissociative ionisation": "e⁻ + MoF2Cl3 → MoFCl3 + F⁺ + 2 e⁻", "eV": {"ωB97M-V": 20.84, "PBE0-D3(BJ)": 20.86, "r²SCAN-D4": 21.34, "B2GP-PLYP-D3(BJ)": 20.92, "CCSD(T)": 20.85}, "agreement": "They agree on its sign, and span 0.50 eV (2% of ωB97M-V's).", "of_which_eV": {"zero-point": -0.08, "spin–orbit": 0.0}, "dissociation_energy_of_MoF2Cl3⁺_into_these_in_ωB97M-V_eV": 11.28}, {"dissociative attachment": "e⁻ + MoF2Cl3 → MoFCl3⁻ + F", "eV": {"ωB97M-V": 0.65, "PBE0-D3(BJ)": 0.88, "r²SCAN-D4": 1.41, "B2GP-PLYP-D3(BJ)": 1.0, "CCSD(T)": 0.83}, "agreement": "They agree on its sign, and span 0.76 eV (117% of ωB97M-V's).", "of_which_eV": {"zero-point": -0.11, "spin–orbit": 0.0}, "dissociation_energy_of_MoF2Cl3⁻_into_these_in_ωB97M-V_eV": 4.78}, {"dissociative attachment": "e⁻ + MoF2Cl3 → MoFCl3 + F⁻", "eV": {"ωB97M-V": 0.08, "PBE0-D3(BJ)": 0.21, "r²SCAN-D4": 0.53, "B2GP-PLYP-D3(BJ)": 0.2, "CCSD(T)": 0.18}, "agreement": "They agree on its sign, and span 0.45 eV (562% of ωB97M-V's).", "of_which_eV": {"zero-point": -0.08, "spin–orbit": 0.0}, "dissociation_energy_of_MoF2Cl3⁻_into_these_in_ωB97M-V_eV": 4.21}, {"ion pair": "e⁻ + MoF2Cl3 → MoFCl3⁺ + F⁻ + e⁻", "eV": {"ωB97M-V": 9.19, "PBE0-D3(BJ)": 9.16, "r²SCAN-D4": 9.27, "B2GP-PLYP-D3(BJ)": 9.0, "CCSD(T)": 9.14}, "agreement": "They agree on its sign, and span 0.27 eV (3% of ωB97M-V's).", "of_which_eV": {"zero-point": -0.06, "spin–orbit": 0.0}}]}, {"parts": [{"species": "MoF2Cl2", "name": "dichlorodifluoromolybdenum", "spins": {"MoF2Cl2": "triplet", "MoF2Cl2⁺": "doublet", "MoF2Cl2⁻": "quartet"}, "in_ωB97M-V_eV": {"adiabatic ionisation energy": 9.19, "adiabatic electron affinity": 2.69}}, {"species": "Cl", "name": "chlorine atom", "spins": {"Cl": "doublet", "Cl⁺": "triplet", "Cl⁻": "singlet"}, "in_ωB97M-V_eV": {"adiabatic ionisation energy": 12.99, "adiabatic electron affinity": 3.59}}], "thresholds": [{"bond dissociation energy at 0 K": "MoF2Cl3 → MoF2Cl2 + Cl", "eV": {"ωB97M-V": 2.15, "PBE0-D3(BJ)": 2.29, "r²SCAN-D4": 2.6, "B2GP-PLYP-D3(BJ)": 2.37, "CCSD(T)": 2.28}, "agreement": "They agree on its sign, and span 0.45 eV (21% of ωB97M-V's).", "of_which_eV": {"zero-point": -0.07, "spin–orbit": -0.04}}, {"dissociative ionisation": "e⁻ + MoF2Cl3 → MoF2Cl2⁺ + Cl + 2 e⁻", "eV": {"ωB97M-V": 11.34, "PBE0-D3(BJ)": 11.35, "r²SCAN-D4": 11.42, "B2GP-PLYP-D3(BJ)": 11.31, "CCSD(T)": 11.34}, "agreement": "They agree on its sign, and span 0.11 eV (1% of ωB97M-V's).", "of_which_eV": {"zero-point": -0.03, "spin–orbit": -0.04}, "dissociation_energy_of_MoF2Cl3⁺_into_these_in_ωB97M-V_eV": 1.78}, {"dissociative ionisation": "e⁻ + MoF2Cl3 → MoF2Cl2 + Cl⁺ + 2 e⁻", "eV": {"ωB97M-V": 15.14, "PBE0-D3(BJ)": 15.27, "r²SCAN-D4": 15.63, "B2GP-PLYP-D3(BJ)": 15.26, "CCSD(T)": 15.18}, "agreement": "They agree on its sign, and span 0.49 eV (3% of ωB97M-V's).", "of_which_eV": {"zero-point": -0.07, "spin–orbit": -0.01}, "dissociation_energy_of_MoF2Cl3⁺_into_these_in_ωB97M-V_eV": 5.57}, {"dissociative attachment": "e⁻ + MoF2Cl3 → MoF2Cl2⁻ + Cl", "eV": {"ωB97M-V": -0.54, "PBE0-D3(BJ)": -0.2, "r²SCAN-D4": 0.26, "B2GP-PLYP-D3(BJ)": -0.16, "CCSD(T)": -0.37}, "agreement": "They disagree on its sign, and span 0.80 eV (148% of ωB97M-V's).", "of_which_eV": {"zero-point": -0.09, "spin–orbit": -0.03}, "dissociation_energy_of_MoF2Cl3⁻_into_these_in_ωB97M-V_eV": 3.6}, {"dissociative attachment": "e⁻ + MoF2Cl3 → MoF2Cl2 + Cl⁻", "eV": {"ωB97M-V": -1.43, "PBE0-D3(BJ)": -1.23, "r²SCAN-D4": -0.97, "B2GP-PLYP-D3(BJ)": -1.14, "CCSD(T)": -1.24}, "agreement": "They agree on its sign, and span 0.46 eV (32% of ωB97M-V's).", "of_which_eV": {"zero-point": -0.07, "spin–orbit": 0.0}, "dissociation_energy_of_MoF2Cl3⁻_into_these_in_ωB97M-V_eV": 2.7}, {"ion pair": "e⁻ + MoF2Cl3 → MoF2Cl2⁺ + Cl⁻ + e⁻", "eV": {"ωB97M-V": 7.76, "PBE0-D3(BJ)": 7.83, "r²SCAN-D4": 7.85, "B2GP-PLYP-D3(BJ)": 7.8, "CCSD(T)": 7.82}, "agreement": "They agree on its sign, and span 0.09 eV (1% of ωB97M-V's).", "of_which_eV": {"zero-point": -0.03, "spin–orbit": 0.0}}]}], "notes": ["In ωB97M-V the lowest dissociative ionisation here is e⁻ + MoF2Cl3 → MoF2Cl2⁺ + Cl + 2 e⁻, at 11.34 eV. It's the lowest in the other methods too.", "In ωB97M-V the lowest dissociative attachment here is e⁻ + MoF2Cl3 → MoF2Cl2 + Cl⁻, at -1.43 eV. It's the lowest in the other methods too."]}, "structures": [{"species": "MoF2Cl3", "spin": "doublet", "⟨S²⟩_in_ωB97M-V": 0.75, "in_ωB97X-D3(BJ)": {"parts": [{"part": "Mo", "count": 1, "Hirshfeld_charge_e": 0.84, "Hirshfeld_spin": 0.75}, {"part": "F", "count": 2, "distances_Å": {"Mo–F": 1.8}, "Hirshfeld_charge_e": -0.17, "Hirshfeld_spin": 0.0}, {"part": "Cl", "count": 1, "distances_Å": {"Mo–Cl": 2.207}, "Hirshfeld_charge_e": -0.1, "Hirshfeld_spin": 0.07}, {"part": "Cl", "count": 2, "distances_Å": {"Mo–Cl": 2.283}, "Hirshfeld_charge_e": -0.2, "Hirshfeld_spin": 0.08}], "angles_degrees": {"Cl–Mo–Cl": [92, 176], "Cl–Mo–F": [89, 113], "F–Mo–F": [133]}, "zero_point_energy_eV": 0.246, "harmonic_wavenumbers_cm⁻¹": "86 105 162 166 208 260 273 363 422 465 720 741", "atoms_Å": "Mo 0.000 0.000 0.000; F 0.167 -0.986 -1.496; F -1.415 0.677 0.883; Cl 1.936 0.475 0.947; Cl -0.203 -1.926 1.209; Cl 0.077 1.893 -1.275"}}, {"species": "MoF2Cl3⁺", "spin": "singlet", "spins_relaxed": ["singlet", "triplet"], "starts_relaxed": {"by the learned potential": 40, "by DFT": 12}, "in_ωB97X-D3(BJ)": {"parts": [{"part": "Mo", "count": 1, "Hirshfeld_charge_e": 0.97}, {"part": "F", "count": 2, "distances_Å": {"Mo–F": 1.809}, "Hirshfeld_charge_e": -0.14}, {"part": "Cl", "count": 3, "distances_Å": {"Mo–Cl": 2.157}, "Hirshfeld_charge_e": 0.1}], "angles_degrees": {"Cl–Mo–Cl": [120], "Cl–Mo–F": [90], "F–Mo–F": [180]}, "zero_point_energy_eV": 0.264, "harmonic_wavenumbers_cm⁻¹": "80 85 193 198 200 269 270 444 520 520 713 768", "atoms_Å": "Mo 0.000 0.000 0.000; F 0.788 -1.085 -1.214; F -0.789 1.085 1.214; Cl 1.901 0.295 0.974; Cl -1.283 -1.622 0.612; Cl -0.620 1.323 -1.586"}}, {"species": "MoF2Cl3⁻", "spin": "triplet", "⟨S²⟩_in_ωB97M-V": 2.01, "spins_relaxed": ["singlet", "triplet"], "electronic_energies_of_other_low_spins_over_this_one_eV": {"singlet": {"ωB97M-V": 0.32, "PBE0-D3(BJ)": 0.33, "r²SCAN-D4": 0.36, "B2GP-PLYP-D3(BJ)": 0.35, "note": "This is a mixture of spins (⟨S²⟩ is 0.91 in ωB97M-V), so the pure singlet's gap may differ much. It's probably about twice as large."}}, "starts_relaxed": {"by the learned potential": 40, "by DFT": 17}, "in_ωB97X-D3(BJ)": {"parts": [{"part": "Mo", "count": 1, "Hirshfeld_charge_e": 0.63, "Hirshfeld_spin": 1.64}, {"part": "F", "count": 2, "distances_Å": {"Mo–F": 1.854}, "Hirshfeld_charge_e": -0.27, "Hirshfeld_spin": 0.06}, {"part": "Cl", "count": 2, "distances_Å": {"Mo–Cl": 2.39}, "Hirshfeld_charge_e": -0.41, "Hirshfeld_spin": 0.1}, {"part": "Cl", "count": 1, "distances_Å": {"Mo–Cl": 2.275}, "Hirshfeld_charge_e": -0.26, "Hirshfeld_spin": 0.06}], "angles_degrees": {"Cl–Mo–Cl": [92, 177], "Cl–Mo–F": [89, 119], "F–Mo–F": [121]}, "zero_point_energy_eV": 0.217, "harmonic_wavenumbers_cm⁻¹": "93 101 145 159 180 195 222 303 342 409 668 687", "atoms_Å": "Mo 0.000 0.000 0.000; F 1.450 -0.391 -1.089; F -0.321 -0.954 1.557; Cl -1.298 -1.599 -1.213; Cl -1.414 1.684 -0.584; Cl 1.381 1.502 1.245"}}], "notes_on_the_results": {"doubts": ["ωB97M-V is 0.41 eV from CCSD(T) for the vertical ionisation energy, so the main value is unsure.", "CCSD(T) is unsure, since its triples move it by 0.83 eV for e⁻ + MoF2Cl3 → MoF2Cl2⁻ + Cl (and over 0.6 eV for the vertical ionisation energy and 3 more thresholds)."]}, "run_times": ["ωB97X-D3(BJ) relaxations of a neutral species, with its vibrations, and its single points in four functionals and with spin–orbit coupling, and its ions at that structure, its Hartree–Fock orbitals and its dipole in small fields, in PySCF (6 atoms): 1,338 s on 8 vCPUs (AMD EPYC).", "CCSD(T) in a quadruple-zeta basis, in PySCF, 6 runs (6 atoms): 488 to 3,138 s each on 32 vCPUs (AMD EPYC).", "search over the ions' shapes, conformers and spins, with the learned potential OrbMol-v2, 3 runs (5 to 6 atoms): 23 to 34 s each on 4 vCPUs (Intel Xeon).", "ωB97X-D3(BJ) relaxations of a cation, with its vibrations, and its single points in four functionals and with spin–orbit coupling, in PySCF (6 atoms): 927 s on 8 vCPUs (AMD EPYC).", "ωB97X-D3(BJ) relaxations of an anion, with its vibrations, and its single points in four functionals and with spin–orbit coupling, in PySCF (6 atoms): 1,543 s on 8 vCPUs (AMD EPYC).", "ωB97X-D3(BJ) relaxations of a neutral species, with its vibrations, and its single points in four functionals and with spin–orbit coupling, and its ions at that structure, its Hartree–Fock orbitals and its dipole in small fields, in PySCF, 4 runs (1 to 5 atoms): 14 to 1,324 s each on 4 vCPUs (AMD EPYC).", "CCSD(T) in a quadruple-zeta basis, in PySCF, 12 runs (5 atoms): 1,043 to 1,749 s each on 16 vCPUs (AMD EPYC).", "ωB97X-D3(BJ) relaxations of a cation, with its vibrations, and its single points in four functionals and with spin–orbit coupling, in PySCF, 4 runs (1 to 5 atoms): 10 to 927 s each on 4 vCPUs (AMD EPYC, Intel Xeon).", "ωB97X-D3(BJ) relaxations of an anion, with its vibrations, and its single points in four functionals and with spin–orbit coupling, in PySCF, 4 runs (1 to 5 atoms): 13 to 1,903 s each on 4 vCPUs (AMD EPYC, Intel Xeon).", "CCSD(T) in a quadruple-zeta basis, in PySCF, 6 runs (1 atoms): 6 to 10 s each on 4 vCPUs (AMD EPYC)."]}